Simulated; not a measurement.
{"formula": "V4O7F5", "space_group": "P1", "property": "band gap", "method": {"name": "HSE06, without phonons or spin–orbit coupling", "program": "dft", "known_error": "In our tests on seven magnetic oxides of Ti or V, HSE06's gap was 0.9 to 2.2 eV wider than the measured one."}, "notes": ["Whether the gap is direct is judged in the zone of the magnetic cell, which is twice as large as the crystal's primitive cell and folds its bands.", "Excitations within a partly filled d shell can absorb light far below this gap.", "The remaining notes are on the crystal's structure and ground state.", "r²SCAN+U can choose the wrong magnetic order, or give one to a crystal that really has none.", "A U can give moments to a compound with one d electron that really has none, as it does the metal SrVO₃, and VO₂, whose ions really pair."], "caution": "The crystal's structure or ground state is in some doubt; see the notes after the results.", "values": {"band_gap_eV": 2.53, "gap_type": "direct", "least_direct_gap_eV": 2.53, "sizes_of_the_largest_moments_within_atomic_spheres_μB": {"V": 0.72, "O": 0.11}}, "structure": {"cell": {"a": 5.079, "b": 5.246, "c": 7.289, "alpha": 93.12, "beta": 90.36, "gamma": 90.22}, "sites": [["V", "1a", 0, 0, 0], ["V", "1a", 0.0077, 0.9885, 0.5118], ["V", "1a", 0.4973, 0.4892, 0.0225], ["V", "1a", 0.5709, 0.4863, 0.5179], ["O", "1a", 0.3317, 0.2329, 0.9554], ["O", "1a", 0.4446, 0.5233, 0.2411], ["O", "1a", 0.6259, 0.5128, 0.7363], ["O", "1a", 0.7475, 0.82, 0.0307], ["O", "1a", 0.7523, 0.2323, 0.4483], ["O", "1a", 0.8264, 0.7333, 0.4496], ["O", "1a", 0.9591, 0.0202, 0.735], ["F", "1a", 0.1313, 0.0226, 0.2479], ["F", "1a", 0.2453, 0.3274, 0.5328], ["F", "1a", 0.2484, 0.7254, 0.9413], ["F", "1a", 0.3337, 0.8272, 0.5324], ["F", "1a", 0.8326, 0.3308, 0.0443]], "relaxed_in": "r²SCAN+U (U = 1 eV on V)", "starting_structure": "a calculated one from the Materials Project"}, "ground_state": {"method": "r²SCAN+U", "program": "dft", "energy_above_hull_meV_per_atom": 17, "band_gap_eV": 1.21, "magnetic_order": "antiferromagnetic"}, "notes_on_the_results": {"notes": ["The remaining notes are on the crystal's structure and ground state.", "Another structure of this formula, one from the Materials Project in space group P1 too but with its atoms arranged differently, lies 6 meV per atom below the crystal."]}, "run_times": {"this_property": ["HSE06 single point with band energies (32 atoms, 16 k-points, bands at 6 k-points, spin-polarised): 3.6 min on 16 vCPUs (Intel Xeon)."]}}